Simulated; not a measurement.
{"property": "formation energy and charge levels of a defect in a 2D semiconductor or insulator", "host": "monolayer MoSe₂ (2H)", "formula": "MoSe2", "defect": "the atoms of OH on a site of Se", "symbol": "OH_Se", "series": ["Groups on a site of Se, in monolayer MoSe₂, with what is put in changing", "Monolayers with OH on the site of an anion, with the host changing"], "method": "Plane-wave PAW DFT in our DFT code, on a free-standing monolayer that repeats only in its plane, with no symmetry and no vibrations. r²SCAN+rVV10 made 101 rough relaxations in a cell of 48 sites at one k-point, from different sites, remade bonds, random moves and net spins, and from the lowest neutral shapes among 120 relaxations in the learned potential PET-MAD and in another. r²SCAN+rVV10 relaxed the lowest few at each charge in the main cell of 108 sites at Γ, and HSE06, which has no dispersion here, relaxed the lowest few of those, and each charge's shape at the next. r²SCAN+rVV10 also tried HSE06's lowest. rev-vdW-DF2 relaxed only r²SCAN+rVV10's lowest, or failing that HSE06's. Each of these three functionals has its own lattice, which is held. Forces were brought under 0.025 eV/Å. The charges from −2 to +2 were tried. The screened hybrid is a single point on HSE06's structure. It is r²SCAN with a share of exact exchange that follows the sheet's calculated screening, from 6% at short range to 100% at long range. Spin–orbit coupling is only in the values that name it, which are single points with any moment along the normal. Each listed charge's lowest state in the main cell was tested by our DFT code's search for lower electronic states. A charged cell is corrected to a lone defect by our own form of the dielectric-slab correction (after Komsa and others, Phys. Rev. X 4, 031044), with r²SCAN+rVV10's static polarisabilities and the far atoms' potentials.", "lab_check_and_known_error": "This kind missed its lab check for levels, sites and ionisation energies, and passed it for the type of doping. The levels were measured by tunnelling in Mo and W dichalcogenides on substrates, while these sheets are free, and are themselves uncertain by 0.1 to 0.35 eV. With spin–orbit shifts added, HSE06's one-electron levels missed 21 measured depths by 0.30 eV on average (14% of the gap, against a mark of 10%), mostly by being shallower, and ordered 87% of clearly different pairs rightly. Its charge transition levels missed 12 by 0.29 eV (15%), the screened hybrid's by 0.27 (14%), and both ordered only 55% rightly. HSE06 had the measured type of doping in 24 of 26 cases, and the site, shape or spin in 10 of 14, some of them measured on thicker crystals, and two hosts' ionisation energies missed by 3% on average. Before doubtful measurements were set aside those were 25 of 29, 10 of 15 and, for three hosts, 6%. No formation energy was checked against a measurement. In r²SCAN+rVV10, and mostly in Mo and W dichalcogenides, a cell about twice as large moved formation energies and levels by 0.02 eV on average (under 1% of the mean energy or gap), though a shallow carrier's can move by 0.2. In that functional VASP repeated 49 formation energies to 0.02 eV on average (0.7% of their mean size), and 99 levels to under 0.01 eV (0.3% of the gap). In 59 cases from across this kind, a search with three times the starts found an HSE06 state that was over 0.1 eV lower (4% of a typical gap) at 10 of 195 charges, by up to 0.85 eV, though at none in a Mo or W dichalcogenide.", "definitions": "A defect counts as named while its guests stay near their sites and no other atom leaves its own by most of a bond. Other defects of the same atoms, such as swaps, weren't searched in full. Charge transition levels are thermodynamic, between the lowest shapes and spins found at each charge, and include the weakly screened energy of charging a sheet in vacuum. Of the band gaps, only the screened hybrid's and G₀W₀'s have that energy too, so a level just beyond another method's edge (a negative depth) can be inside a free sheet's gap. The screened hybrid's depths can be a few tenths of an eV too large, as its gap is mostly wider than G₀W₀'s and lacks spin–orbit coupling. A substrate or a dielectric would narrow the gap, and make donors and acceptors shallower. A carrier spreads over the cell if its mean weight on the outer half of the atoms is over 60% of that on all. A charge that is only such a carrier isn't counted, and a method that doesn't hold a charge has no value for its levels. A defect that is positive at mid-gap acts as a donor, and one that is negative as an acceptor, while a neutral one may still be a deep trap. There two charges are given where a level lies within 0.1 eV, and a neutral defect's spread carrier counts as given up. The screening length is 2π times the in-plane polarisability. One-electron levels are Kohn–Sham eigenvalues above that method's valence band, aligned by the far atoms with no charge correction. They're among the ten bands on either side of the last filled one, less those that spread over the cell. Without spin or spin–orbit coupling each holds two electrons. HSE06's solid reservoirs have r²SCAN+rVV10's cells, which are scaled to its own minimum unless they hold layers, chains or molecules. In a limit that is rich in one of the host's elements, the monolayer sets the other's, and no further compound is considered. A method in which the monolayer is unstable against its elements has no such limits. Heights count from the bent sheet, and nearest atoms are in Å from the defect's middle, with z along the normal. Moments are Hirshfeld's. A small v is a vacancy.", "notes": ["OH_Se(-1) has another spin within 0.05 eV in HSE06, so its spin is undecided.", "At the charge +2, r²SCAN+rVV10 didn't hold a further hole at the defect.", "At the charge -2, HSE06 didn't hold a further electron at the defect."], "host_values": {"lattice_constants_Å": {"HSE06": [3.281], "r²SCAN+rVV10": [3.304], "rev-vdW-DF2": [3.304]}, "bonds_in_HSE06_Å": {"Mo–Se": [2.51]}, "band_gap_eV": {"HSE06": 1.98, "screened hybrid": 2.44, "r²SCAN+rVV10": 1.57, "rev-vdW-DF2": 1.49, "r²SCAN+rVV10 with spin–orbit coupling": 1.46, "G₀W₀ from r²SCAN, on HSE06's structure": 2.18}, "valence_band_from_the_vacuum_eV": {"HSE06": -5.72, "screened hybrid": -5.99, "r²SCAN+rVV10": -5.58, "rev-vdW-DF2": -5.53, "r²SCAN+rVV10 with spin–orbit coupling": -5.48}, "static_screening_length_in_r²SCAN+rVV10_Å": 49.5, "carriers_trapped_by_the_perfect_sheet": {"about": "In the same cells and methods, the sheet with no defect was searched for a pair of holes or of electrons that traps itself, from joined atoms and broken bonds, and in HSE06 for a single carrier, from a few distortions. A positive depth means that they are lower trapped than in the band, and a negative one that the state is metastable. No barrier to trapping was calculated, and none of this was checked against a measurement.", "states": [{"carriers": "an electron", "structure_in_HSE06": "No bond is made or broken. The largest moment is 0.53 μB, on Mo.", "transition": "(0/-1)", "below_the_conduction_band_eV": {"HSE06": -0.29, "screened hybrid": -0.07}}]}, "formation_energy_eV_per_formula_unit": {"HSE06": -2.31, "r²SCAN+rVV10": -2.05, "rev-vdW-DF2": -1.85}}, "formation_energy_when_neutral_eV": {"from O₂ gas, H₂ gas and solid Se (P3_121)": {"HSE06": -0.32, "r²SCAN+rVV10": -0.62, "rev-vdW-DF2": -0.62}, "on the two limits": "They are lower bounds, since a guest's own compounds with the host's elements may form first, which can raise them by several eV.", "Mo-rich, with O from O₂ gas and H from H₂ gas": {"HSE06": -1.48, "r²SCAN+rVV10": -1.65, "rev-vdW-DF2": -1.54}, "Se-rich, with O from O₂ gas and H from H₂ gas": {"HSE06": -0.32, "r²SCAN+rVV10": -0.62, "rev-vdW-DF2": -0.62}}, "charge_with_the_Fermi_level_at_mid_gap": {"HSE06": "+1", "screened hybrid": "+1", "r²SCAN+rVV10": "+1", "rev-vdW-DF2": "+1"}, "charges_stable_within_the_gap": {"HSE06": [1, 0], "screened hybrid": [1, 0, -1]}, "charge_transition_levels": [{"transition": "(+1/0)", "from_the_vacuum_eV": {"HSE06": -4.47, "screened hybrid": -4.44, "r²SCAN+rVV10": -4.48, "rev-vdW-DF2": -4.55, "r²SCAN+rVV10 with spin–orbit coupling": -4.48}, "above_the_valence_band_eV": {"HSE06": 1.25, "screened hybrid": 1.54, "r²SCAN+rVV10": 1.1, "rev-vdW-DF2": 0.98, "r²SCAN+rVV10 with spin–orbit coupling": 1.0}, "below_the_conduction_band_eV": {"HSE06": 0.73, "screened hybrid": 0.89, "r²SCAN+rVV10": 0.47, "rev-vdW-DF2": 0.51, "r²SCAN+rVV10 with spin–orbit coupling": 0.46}}, {"transition": "(0/-1)", "caution": "Some of these results are doubtful; see the notes after them.", "from_the_vacuum_eV": {"HSE06": -3.71, "screened hybrid": -3.71, "r²SCAN+rVV10": -3.84, "r²SCAN+rVV10 with spin–orbit coupling": -3.83}, "above_the_valence_band_eV": {"HSE06": 2.01, "screened hybrid": 2.28, "r²SCAN+rVV10": 1.74, "r²SCAN+rVV10 with spin–orbit coupling": 1.65}, "below_the_conduction_band_eV": {"HSE06": -0.03, "screened hybrid": 0.16, "r²SCAN+rVV10": -0.17, "r²SCAN+rVV10 with spin–orbit coupling": -0.18}, "notes_on_the_results": {"caution": ["The defect overlaps its images, so this value depends on the cell's size. In r²SCAN+rVV10 it moves by +0.14 eV from Γ to the zone's boundary."]}}], "agreement_of_the_methods": "HSE06, r²SCAN+rVV10 and rev-vdW-DF2 agree on the sign of the formation energy from the elements, and span 0.30 eV, or 48% of the largest. HSE06, screened hybrid, r²SCAN+rVV10 and rev-vdW-DF2 agree on its charge at mid-gap. From the vacuum, the 4 functionals' (+1/0) levels span 0.11 eV, or 6% of HSE06's gap. From the vacuum, the 3 functionals' (0/-1) levels span 0.13 eV, or 7% of HSE06's gap.", "states": [{"charge": 1, "method": "HSE06", "net_spin_μB": 0, "structure": "One O lies 0.56 Å inwards from a site of Se, with 1 H at 0.96 Å and 3 Mo at 2.16 Å. One H lies 0.40 Å outwards from a site of Se, with 1 O at 0.96 Å.", "Bader_charges_e": ["O -1.24", "H +0.63"], "one_electron_levels_in_the_gap_eV": {"HSE06": [], "r²SCAN+rVV10 with spin–orbit coupling": ["1.43 (×2): empty"]}, "charge_correction_eV": 0.74, "nearest_atoms": ["O 0.00 0.00 1.04", "H 0.00 0.00 2.00", "Mo -1.60 0.92 -0.08", "Mo 0.00 -1.85 -0.08", "Mo 1.60 0.92 -0.08", "Se 0.00 0.00 -1.79", "Se -1.61 2.79 1.61", "Se 1.61 -2.79 1.61", "Se 3.22 0.00 1.61", "Se 1.62 2.79 1.61", "Se -3.22 0.00 1.61", "Se -1.61 -2.79 1.61"]}, {"charge": 0, "method": "HSE06", "net_spin_μB": 1, "structure": "One O lies 0.59 Å inwards from a site of Se, with 1 H at 0.96 Å and 3 Mo at 2.16 and 2.20 (×2) Å. One H lies 0.37 Å outwards from a site of Se, with 1 O at 0.96 Å.", "largest_moments_μB": ["Mo 0.57", "Mo 0.57", "Mo -0.26"], "Bader_charges_e": ["O -1.24", "H +0.62"], "one_electron_levels_in_the_gap_eV": {"HSE06": ["1.04: up, filled, 70% on Mo, 26% on Se"], "r²SCAN+rVV10 with spin–orbit coupling": ["1.19: filled"]}, "nearest_atoms": ["O 0.00 0.00 1.01", "H 0.00 0.00 1.97", "Mo 0.00 -1.86 -0.08", "Mo -1.70 0.87 -0.09", "Mo 1.70 0.87 -0.09", "Se 0.00 0.02 -1.78", "Se 1.61 -2.81 1.61", "Se -1.61 -2.81 1.61", "Se -1.62 2.76 1.60", "Se 1.62 2.76 1.60", "Se 3.27 -0.04 1.63", "Se -3.27 -0.04 1.63"], "next_states_found": [{"higher_by_eV": {"HSE06": 0.12}, "net_spin_μB": 1, "structure": "One O lies 0.50 Å inwards and 0.10 Å sideways from a site of Se, with 1 H at 0.97 Å and 3 Mo at 2.16 Å. One H lies 0.46 Å outwards and 0.14 Å sideways from a site of Se, with 1 O at 0.97 Å."}]}, {"charge": -1, "method": "HSE06", "net_spin_μB": 2, "structure": "One O lies 0.62 Å inwards and 0.05 Å sideways from a site of Se, with 1 H at 0.96 Å and 3 Mo at 2.21 Å. One H lies 0.34 Å outwards and 0.05 Å sideways from a site of Se, with 1 O at 0.96 Å.", "largest_moments_μB": ["Mo 0.79", "Mo 0.68", "Mo 0.68", "Mo -0.20", "Mo -0.20", "Mo -0.08", "O 0.06"], "Bader_charges_e": ["O -1.24", "H +0.60"], "one_electron_levels_in_the_gap_eV": {"HSE06": ["1.09: up, filled, 70% on Mo, 26% on Se", "1.22: up, filled, 73% on Mo, 24% on Se", "0.26: down, filled, 71% on Mo, 27% on Se"], "r²SCAN+rVV10 with spin–orbit coupling": ["1.27 (×2): filled"]}, "charge_correction_eV": 0.7, "nearest_atoms": ["O 0.00 0.00 0.98", "H 0.00 0.00 1.94", "Mo -0.16 -1.92 -0.09", "Mo -1.74 0.83 -0.09", "Mo 1.68 0.97 -0.09", "Se -0.02 -0.01 -1.77", "Se 1.54 -2.78 1.58", "Se -1.64 2.73 1.58", "Se 3.23 -0.02 1.63", "Se 1.60 2.81 1.62", "Se -3.32 -0.06 1.63", "Se -1.71 -2.84 1.64"], "next_states_found": [{"higher_by_eV": {"HSE06": 0.04}, "net_spin_μB": 0, "structure": "One O lies 0.62 Å inwards and 0.05 Å sideways from a site of Se, with 1 H at 0.96 Å and 3 Mo at 2.19 and 2.21 (×2) Å. One H lies 0.34 Å outwards and 0.05 Å sideways from a site of Se, with 1 O at 0.96 Å. Its moments are opposed (a broken-symmetry state), so this isn't a true gap between multiplets."}, {"higher_by_eV": {"HSE06": 0.2}, "net_spin_μB": 0, "structure": "One O lies 0.30 Å inwards from a site of Se, with 1 H at 0.98 Å and 3 Mo at 2.17 Å. One H lies 0.67 Å outwards from a site of Se, with 1 O at 0.98 Å. Of the host's atoms, these have drawn together: Mo–Mo from 3.28 to 2.90 Å (×3)."}]}], "lowest_neutral_shapes_of_the_search": [{"method": "r²SCAN+rVV10, roughly, in the small cell", "above_the_lowest_eV": 0.0, "net_spin_μB": 1, "structure": "One O lies 0.59 Å inwards from a site of Se, with 1 H at 0.97 Å and 3 Mo at 2.18, 2.20 and 2.22 Å. One H lies 0.38 Å outwards from a site of Se, with 1 O at 0.97 Å."}, {"method": "r²SCAN+rVV10, roughly, in the small cell", "above_the_lowest_eV": 0.02, "net_spin_μB": 1, "structure": "One O lies 0.49 Å inwards and 0.14 Å sideways from a site of Se, with 1 H at 0.97 Å and 3 Mo at 2.16 (×2) and 2.42 Å. One H lies 0.46 Å outwards and 0.30 Å sideways from a site of Se, with 1 O at 0.97 Å."}, {"method": "r²SCAN+rVV10, roughly, in the small cell", "above_the_lowest_eV": 0.42, "net_spin_μB": 1, "structure": "One O lies 0.66 Å inwards and 0.11 Å sideways from a site of Se, with 3 Mo at 2.04 and 2.08 (×2) Å. One H lies 0.11 Å from the sheet's middle plane, in a hollow, with 3 Mo at 1.85 (×2) and 2.11 Å."}, {"method": "r²SCAN+rVV10, roughly, in the small cell", "above_the_lowest_eV": 0.73, "net_spin_μB": 1, "structure": "One O lies 0.67 Å inwards from a site of Se, with 3 Mo at 2.05 (×2) and 2.07 Å. One H lies 1.05 Å beyond the sheet's outer plane of atoms, leaning from its nearest atom, with 1 Se at 1.52 Å."}], "run_times": ["r²SCAN+rVV10 single point in our DFT code (48 atoms): 16 s on 4 vCPUs (AMD EPYC).", "r²SCAN+rVV10 rough relaxations of the search, up to eight in turn, in our DFT code, 18 runs (49 atoms): 36 to 3,822 s each on 4 vCPUs (AMD EPYC, Intel Xeon).", "relaxations with a learned potential, and not DFT (49 atoms): 13 s on one shared H100.", "relaxations with the learned potential PET-MAD, and not DFT (49 atoms): 91 s on 16 vCPUs (AMD EPYC).", "r²SCAN+rVV10 single point in our DFT code, 5 runs (108 to 109 atoms): 47 to 168 s each on 16 vCPUs (AMD EPYC).", "r²SCAN+rVV10 relaxation in our DFT code, 14 runs (109 atoms): 83 to 471 s each on 16 vCPUs (AMD EPYC, Intel Xeon).", "HSE06 single point in our DFT code (108 atoms): 20 s on one H200.", "HSE06 relaxation in our DFT code, 5 runs (109 atoms): 14 to 48 s each on one H200.", "HSE06 relaxation in our DFT code (109 atoms): 33 s on one H100.", "HSE06 relaxation in our DFT code (109 atoms): 2,000 s on 16 vCPUs (AMD EPYC).", "HSE06 search for a lower electronic state in our DFT code, 3 runs (109 atoms): 62 to 70 s each on one H200.", "r²SCAN+rVV10 search for a lower electronic state in our DFT code, 4 runs (109 atoms): 384 to 775 s each on 16 vCPUs (AMD EPYC, Intel Xeon).", "screened hybrid single point in our DFT code (108 atoms): 43 s on one H200.", "screened hybrid single point with a search for a lower electronic state in our DFT code, 2 runs (109 atoms): 54 to 146 s each on one H100.", "rev-vdW-DF2 single point in our DFT code (108 atoms): 37 s on 16 vCPUs (AMD EPYC).", "rev-vdW-DF2 relaxation with a search for a lower electronic state in our DFT code, 3 runs (109 atoms): 134 to 625 s each on 16 vCPUs (AMD EPYC).", "r²SCAN+rVV10 spin–orbit single point in our DFT code (108 atoms): 20 s on one H200.", "r²SCAN+rVV10 spin–orbit single point with a search for a lower electronic state in our DFT code (109 atoms): 24 s on one H100.", "r²SCAN+rVV10 spin–orbit single point with a search for a lower electronic state in our DFT code, 2 runs (109 atoms): 53 to 54 s each on one H200.", "screened hybrid single point with a search for a lower electronic state in our DFT code (109 atoms): 157 s on one H200."]}